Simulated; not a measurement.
{"formula": "K3NpO4", "space_group": "P2/c", "property": "a calculation that gave no result", "of": {"calculation": "the phonons' Boltzmann equation", "settings": {"functional": "r2SCAN", "temperature": 300, "grain": 100}}, "method": {"name": "the phonons' Boltzmann equation, for the crystal as relaxed in r²SCAN", "program": "dft"}, "notes": ["The remaining notes are on the crystal's structure and ground state.", "A partly filled 5f shell has several states in r²SCAN, and a calculation can end in one that is up to 0.1 eV per atom above the lowest, with another gap and another ranking of the magnetic orders.", "The ground state's moments on neptunium are the spins alone, without the orbital moments that spin–orbit coupling brings. The real moments on neptunium, and their order, may be quite different, or they may vanish.", "r²SCAN puts the filled 5f levels of neptunium too high and the empty ones too low, so the real gap may be much wider than r²SCAN's, as it was by 1.5 to 2 eV in our tests of three dioxides.", "With spin–orbit coupling a gap in r²SCAN is usually too narrow, so it needn't be nearer the real one than the gap without.", "r²SCAN can choose the wrong magnetic order, or give one to a crystal that really has none."], "caution": "The crystal's structure or ground state is in some doubt; see the notes after the results.", "structure": {"cell": {"a": 6.563, "b": 7.388, "c": 6.251, "beta": 109.74}, "sites": [["K", "2e", 0, 0.1206, 0.25], ["K", "2e", 0, 0.63, 0.25], ["K", "2f", 0.5, 0.3846, 0.25], ["Np", "2f", 0.5, 0.8845, 0.25], ["O", "4g", 0.2933, 0.3099, 0.563], ["O", "4g", 0.317, 0.0873, 0.0139]], "relaxed_in": "r²SCAN", "starting_structure": "a calculated one from the Alexandria database"}, "ground_state": {"method": "r²SCAN", "program": "dft", "energy_above_hull_meV_per_atom": 0, "magnetic_order": "ferromagnetic", "kind_of_order_is_decided_in_this_method": false}, "notes_on_the_results": {"notes": ["The conductivity isn't settled, since in 1 of the first 2 pairs of displaced supercells the electrons settled with other magnetic moments than the crystal's at rest.", "The remaining notes are on the crystal's structure and ground state.", "Learned potentials relaxed some other structures of this formula and put them higher, and DFT didn't calculate them, so one may still be lower.", "The magnetic order is undecided, since the lowest states are too close to rank with confidence."]}, "run_times": {"this_calculation": ["Drawing of randomly displaced supercells: 2 s on 4 vCPUs (AMD EPYC).", "r²SCAN single point, with its SCF unconverged, 2 runs (80 atoms, 2×2×2 k-mesh, spin-polarised): 14 to 19 min each on 16 vCPUs (Intel Xeon).", "r²SCAN single point, 2 runs (80 atoms, 2×2×2 k-mesh, spin-polarised): 31 to 36 min each on 32 vCPUs (Intel Xeon).", "r²SCAN single point, 2 runs (48 atoms, 2×2×2 k-mesh, spin-polarised): 2.9 to 4.1 min each on 16 vCPUs (Intel Xeon).", "Together these used 46 vCPU-hours."]}}